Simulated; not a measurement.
{"property": "migration barrier of a dopant or an impurity", "host": "Ga2O3", "host_structure": "β-phase", "guest": "Mo", "defect": "interstitial Mo", "charge": 4, "unpaired_electrons": 2, "choice_of_charge": "A rough first look in r²SCAN tried the charges +6, +5, +4, +3 and +2. This one was taken as the lowest of those over part of the gap. It needn't be the stable one at a given Fermi level.", "definition": "The highest point of the lowest path that was found on which the guest can travel without end in at least one direction, counted from the defect's lowest form (a form is a relaxed local minimum), at a fixed charge and spin. As for diffusion in equilibrium, the path needn't pass through that form, though a guest that starts there has to get out of it first. The guest may take a host atom's site while that atom stays beside it (within 3.3 Å for the lowest form, unless the path has a lower one, and about 4.5 Å on the way, or 0.3 Å more in the larger cell). It leaves out the energy to form the defect, and any trapping at others.", "method": "Plane-wave PAW DFT in our DFT code, on the host's r²SCAN lattice, with the supercell fixed and all atoms free. Forms were relaxed from many starts and joined by climbing-image elastic bands, in r²SCAN at 420 eV, in 90 sites with one mean-value k-point. The search then went on from its low forms and hops in 240 sites with one mean-value k-point. In all it took 243 relaxations and 231 bands in r²SCAN. r²SCAN's barrier is from single points on the deciding structures, at 520 eV with 2×2×2 k-points. HSE06's adds to each of those the change from r²SCAN to HSE06 in the 90-site cell, where both relaxed the forms and the bands. HSE06 had no search of its own. The number of unpaired electrons was held, and a path on which it changes could be lower. A charged cell has a uniform background, and no correction, which would nearly cancel in a barrier. There is no zero-point, thermal, spin–orbit or added dispersion term.", "known_errors": "Against measured barriers of interstitials, r²SCAN missed 13 in covalent semiconductors, mostly silicon, by 0.11 eV on average (at worst 0.75 too low); 5 of H, Li and He in TiO₂, SnO₂ and In₂O₃ by 0.42 eV on average (at worst 1.15 too low); and 10 loosely measured ones, most in nitrides, by 0.43 eV on average (at worst 1.15 too low). HSE06 did about as well. None was of a halogen or in HfO₂, ZrO₂ or Al₂O₃, and a measured barrier can include trapping or be along a harder direction. The search can miss a lower form or path. A second one, with other random starts and twice the effort, moved 3 of 97 barriers by over 0.1 eV. VASP, on the same structures, came within 0.02 eV of 18 r²SCAN barriers of closed-shell defects in hosts with a gap, on average, and 0.11 at worst.", "doubts": ["Some of these results are doubtful; see the notes after them."], "migration_barrier_eV": {"r2SCAN": 1.3, "HSE06": 1.36}, "r2SCAN_barrier_is_for_travel": "along [0 0 1]", "directions": {"about": "These are r²SCAN's as relaxed, and those by extent count from form A. Directions and planes are in the conventional cell, and stand for their equivalents, which together may span more dimensions than one path does. All but the lowest had a lighter search, and so are upper bounds.", "r2SCAN_barriers_by_extent_of_travel_eV": {"along [0 0 1]": 1.3}}, "path": {"about": "Structures and energies here are r²SCAN's as relaxed, before the final single points, and energies count from form A. A letter stands for all of a form's copies by symmetry, and a hop may be taken either way. Up to five of the lowest forms are listed, with those on the path. Other atoms than those named may lie well off their sites.", "forms": {"A": {"r2SCAN_energy_eV": 0.0, "is": "Mo between the sites. Nearest to the guest are 6 O at 1.99 to 2.07 Å."}, "B": {"r2SCAN_energy_eV": 0.35, "is": "Mo between the sites. Nearest to the guest are 6 O at 1.99 to 2.05 Å."}, "C": {"r2SCAN_energy_eV": 0.38, "is": "Mo between the sites. Nearest to the guest are 6 O at 1.93 to 2.10 Å."}, "D": {"r2SCAN_energy_eV": 0.4, "is": "Mo between the sites. Nearest to the guest are 6 O at 1.90 to 2.12 Å."}, "E": {"r2SCAN_energy_eV": 0.46, "is": "Mo on a site of Ga, with a displaced Ga atom 2.9 Å from it. Nearest to the guest are 6 O at 1.93 to 2.11 Å."}, "F": {"r2SCAN_energy_eV": 0.8, "is": "Mo between the sites, with a displaced Ga atom 3.0 Å from it. Nearest to the guest are 6 O at 1.88 to 2.18 Å."}, "G": {"r2SCAN_energy_eV": 0.94, "is": "Mo 0.9 Å from a site of Ga, with a displaced Ga atom 2.8 Å from it. Nearest to the guest are 6 O at 1.88 to 2.28 Å."}, "H": {"r2SCAN_energy_eV": 0.95, "is": "Mo 0.7 Å from a site of Ga, with a displaced Ga atom 2.8 Å from it. Nearest to the guest are 3 O at 1.87 to 1.95 Å and 2 O at 2.17 to 2.18 Å."}}, "hops": [{"hop": 1, "between": ["A", "H"], "largest_moves": "Mo by 1.7 Å and Ga by 1.5 Å", "r2SCAN_energies_along_it_eV": [0.0, 0.41, 0.57, 0.65, 0.72, 1.19, 0.97, 0.96, 0.95]}, {"hop": 2, "between": ["H", "G"], "largest_moves": "Mo by 0.4 Å", "r2SCAN_energies_along_it_eV": [0.95, 0.97, 0.97, 0.95, 0.94]}, {"hop": 3, "between": ["F", "G"], "largest_moves": "Mo by 1.2 Å", "r2SCAN_energies_along_it_eV": [0.8, 0.85, 0.99, 1.3, 0.98, 0.97, 0.94], "is_the_highest": true, "its_moments_or_occupations_change_on_the_way": true}, {"hop": 4, "between": ["F", "B"], "largest_moves": "Ga by 1.3 Å and Mo by 0.4 Å", "r2SCAN_energies_along_it_eV": [0.8, 0.88, 0.61, 0.61, 0.35]}], "a_sequence_of_hops_that_repeats": [1, 2, 3, 4, 4, 3, 2, 1], "at_the_highest_saddle": "Nearest to the guest are 4 O at 1.89 to 2.14 Å."}, "r2SCAN_as_relaxed_by_sites_in_the_supercell_eV": {"90": 1.07, "240": 1.3, "90, for the larger cell's form and saddle": 0.99}, "structures": {"about": "The cells are the host's r²SCAN ones. The atoms are those within 4.5 Å of the guest, in Å from it, as r²SCAN relaxed them. The saddle needn't lie beside the lowest form.", "space_group": "C2/m (12)", "conventional_cell_ang": [[12.255, 0.0, 0.0], [0.0, 3.039, 0.0], [-1.386, 0.0, 5.64]], "supercell_ang": [[13.641, 0.0, -5.64], [-2.772, 9.117, 11.281], [-2.772, -9.117, 11.281]], "lowest_form": ["Mo 0.00 0.00 0.00", "O 0.37 -1.46 -1.30", "O 0.37 1.46 -1.30", "O -0.37 -1.46 1.30", "O -0.37 1.46 1.30", "O 2.04 0.00 0.35", "O -2.04 0.00 -0.35", "Ga -2.31 -1.58 1.14", "Ga 2.31 -1.58 -1.14", "Ga 2.31 1.58 -1.14", "Ga -2.31 1.58 1.14", "Ga -2.20 0.00 -2.19", "Ga 2.20 0.00 2.19", "O 2.64 0.00 -2.19", "O -2.64 0.00 2.20", "Ga 0.68 2.97 1.65", "Ga 0.68 -2.97 1.65", "Ga -0.68 2.97 -1.65", "Ga -0.68 -2.97 -1.65", "O -2.07 2.96 -0.37", "O 2.07 2.96 0.37", "O 2.07 -2.96 0.38", "O -2.07 -2.97 -0.37", "O -1.07 0.00 -3.52", "O 1.07 0.00 3.52", "O -3.55 1.36 -2.23", "O -3.55 -1.36 -2.23", "O 3.55 1.36 2.23", "O 3.55 -1.36 2.23", "Ga -4.35 0.00 -0.78", "Ga 4.36 0.00 0.78", "O -4.17 1.51 0.37", "O -4.18 -1.51 0.37", "O 4.18 -1.51 -0.37", "O 4.18 1.51 -0.37", "Ga 2.08 0.00 -3.96", "Ga -2.08 0.00 3.96"], "highest_saddle": ["Mo 0.00 0.00 0.00", "O 0.19 -1.65 0.91", "O 0.19 1.65 0.91", "O -1.54 0.00 -1.23", "O 2.14 0.00 -0.03", "O 0.78 -1.41 -1.86", "O 0.78 1.41 -1.86", "O -1.97 0.00 1.71", "Ga 2.00 0.00 -1.92", "Ga -2.87 0.00 0.14", "Ga 2.13 -1.62 1.25", "Ga 2.13 1.62 1.25", "O 1.89 0.00 2.52", "Ga -1.09 1.59 -2.56", "Ga -1.09 -1.59 -2.56", "Ga -0.93 3.07 0.50", "Ga -0.93 -3.07 0.50", "O -1.37 3.00 -1.28", "O -1.37 -3.00 -1.28", "Ga 0.55 0.00 3.83", "O 2.41 3.04 -0.02", "O 2.41 -3.04 -0.02", "O -0.43 1.52 3.54", "O -0.43 -1.52 3.54", "O -0.87 0.00 -3.79", "Ga 1.86 3.01 -1.76", "Ga 1.86 -3.01 -1.76", "O -3.81 1.53 -0.15", "O -3.81 -1.53 -0.15", "O -2.27 2.97 1.77", "O -2.27 -2.97 1.77", "Ga -2.30 1.52 3.17", "Ga -2.30 -1.52 3.17", "O 1.89 3.06 2.57", "O 1.89 -3.06 2.57"]}, "notes_on_the_results": {"doubts": ["r²SCAN's barrier changed by +0.31 eV from the smaller supercell to the larger, so it may not be converged in the cell's size.", "In r²SCAN a form with the displaced host atom further from the guest, or the host further rearranged, lies up to 0.3 eV below the lowest compact form. It isn't the zero here, so the barrier may be too low by that much, or the defect may break up before it travels."]}, "warnings_in_any_run_including_those_set_aside": {"cutoff_below_recommended": "The cutoff of 420 eV is below the recommended 500 eV.", "changed_orbitals": "An atom's p, d or f electrons moved to other orbitals or atoms between two SCF runs.", "changed_spin": "The magnetic moment of an atom or the cell changed by 0.5 Bohr magnetons between two SCF runs.", "neb_electronic_states": "The barrier may be based on energies from two different electronic states.", "barrier_in_doubt": "The path is highest at an end point, so it has no barrier, to the accuracy of force_tolerance.", "neb_end_point": "The last end point is at least 0.421 eV higher than another geometry on the same side of the energy maximum, so the barrier from this end point is underestimated."}, "run_times": ["a first look at one charge, with several r²SCAN relaxations side by side, in our DFT code (91 atoms): 303 s on 16 vCPUs (AMD EPYC).", "a stretch of the search, which is many r²SCAN relaxations and elastic bands, in our DFT code, 8 runs (91 atoms): 5,678 to 6,684 s each on 16 vCPUs (AMD EPYC).", "r²SCAN single point, in our DFT code, 4 runs (91 atoms): 12 to 20 s each on 16 vCPUs (AMD EPYC).", "a stretch of the search, which is many r²SCAN relaxations and elastic bands, in our DFT code, 6 runs (241 atoms): 1,766 to 6,910 s each on 32 vCPUs (AMD EPYC).", "r²SCAN single point, at the higher cutoff and on the finer mesh, in our DFT code, 3 runs (241 atoms): 550 to 751 s each on 16 vCPUs (AMD EPYC).", "relaxations in r²SCAN and then in HSE06, in our DFT code (91 atoms): 240 s on 16 vCPUs (AMD EPYC).", "elastic bands in r²SCAN and then in HSE06, with their ends' relaxations, in our DFT code, 2 runs (91 atoms): 1,765 to 3,159 s each on 16 vCPUs (AMD EPYC).", "HSE06 single point, in our DFT code (91 atoms): 161 s on 16 vCPUs (AMD EPYC)."]}